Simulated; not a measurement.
{"formula": "BaZnH4", "space_group": "I4_1/amd", "property": "relaxed structure and formation energy", "method": {"name": "r²SCAN", "program": "dft", "known_error": "On compounds other than oxides and halides in our tests, it missed measured formation enthalpies by 0.06 eV per atom and volumes by 1.6% on average. Its competing phases and elements may have used any of our builds. Put on one zero, their energies agreed within 0.13 meV per atom in nine of ten, but about one magnetic run in fifty ended in another state."}, "notes": ["A learned potential took the relaxation's first steps, and DFT finished it. No distortion of lower symmetry was looked for, except any that an order of spins or orbitals brings, so the crystal may be unstable against one.", "The hull is built from a list of measured and predicted phases of these elements, in the same method. Most of those were relaxed by a learned potential and then loosely by DFT, which in a few left the potential's cell as it was.", "The formation energy leaves out zero-point energy, which matters with so much hydrogen.", "The formation energy is relative to bcc Ba, hcp Zn and H₂ molecules.", "The gap in r²SCAN is typically 20 to 30% too narrow, by our tests."], "structure": {"origin_choice": 2, "cell": {"a": 5.032, "c": 13.236}, "sites": [["Ba", "4a", 0, 0.75, 0.125], ["Zn", "4b", 0, 0.25, 0.375], ["H", "16h", 0, 0.0212, 0.6919]], "relaxed_in": "r²SCAN", "before_relaxation": {"source": "a calculated one, made by putting other elements into a structure from the Materials Project or the Crystallography Open Database and relaxing it with the learned potential PET-OMat", "space_group": "I4_1/amd", "origin_choice": 2, "cell": {"a": 5.058, "c": 13.385}, "sites": [["Ba", "4a", 0, 0.75, 0.125], ["Zn", "4b", 0, 0.25, 0.375], ["H", "16h", 0, 0.024, 0.6914]]}}, "values": {"formation_energy_eV_per_atom": -0.415, "energy_above_hull_meV_per_atom": 38, "cohesive_energy_eV_per_atom": 2.56, "band_gap_eV": 2.36, "gap_is_direct": false, "least_direct_gap_eV": 2.84, "density_g_per_cm3": 4.1, "volume_Å3_per_atom": 13.96, "magnetic_order": "none", "dimensions_of_bonding": 3, "is_polar": false, "nearest_neighbours_Å": {"Zn–H": 1.63, "Ba–H": 2.68}, "neighbours": {"Ba": "12 H (4 at 2.68 and 8 at 2.90 Å)", "Zn": "4 H at 1.63 Å [ZnH₄ tetrahedron, angles 107 to 114°]", "H": "1 Zn at 1.63 Å and 3 Ba (1 at 2.68 and 2 at 2.90 Å)"}, "shortest_distances_of_other_pairs_Å": {"Ba–Zn": 3.56}, "lowest_mixture_of_other_formulas": [{"formula": "Ba2ZnH6", "space_group": "P-3m1", "share_of_atoms": 0.72, "formation_energy_eV_per_atom": -0.463, "structure_is_by_analogy": true}, {"formula": "H2", "share_of_atoms": 0.187}, {"formula": "BaZn13", "space_group": "Fm-3c", "share_of_atoms": 0.093, "formation_energy_eV_per_atom": -0.216, "structure_is_from": "the Materials Project"}], "energy_above_that_mixture_meV_per_atom": -61}, "notes_on_the_results": {"notes": ["Through its 12 H, Ba shares faces with 4 Ba, edges with 4 Ba and 4 Zn, and corners with 4 Zn. Through its 4 H, Zn shares edges with 4 Ba, and corners with 4 Ba.", "The crystal lies 38 meV per atom above another structure of this formula, one from Alexandria in space group Pnma. That structure has a formation energy of −0.453 eV per atom and 13.9 Å³ per atom, and is listed with 24 atoms in its primitive cell. On its own mesh of k-points, that structure's gap is 3.4 eV in r²SCAN.", "No moments survive from a start with parallel spins.", "The band gap is indirect, from a point near k = (0.26, 0.26, 0.02) to Γ. The least direct gap lies at Γ. Here k is in the reciprocal axes of the conventional cell."]}, "run_times": {"relaxation_and_ground_state": ["The learned potential PET-MAD, first guess at the structure, which DFT may not use (12 atoms): 12 s on 4 vCPUs (Intel Xeon).", "r²SCAN single point, 2 runs (12 atoms): 9 s (75 k-points, spin-polarised) and 13 s (243 k-points) on 4 vCPUs (Intel Xeon).", "r²SCAN relaxation (12 atoms, 75 k-points, 6 steps): 10 s on 4 vCPUs (Intel Xeon).", "r²SCAN single point with band energies, 3 runs (12 atoms, 75 k-points): from 6 s (bands at 11 k-points) to 10 s (bands at 24 k-points) on 4 vCPUs (Intel Xeon), summing to 24 s.", "Together these used 4.5 vCPU-minutes."]}}